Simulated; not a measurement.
{"material": "amorphous SiO₂/largely crystalline HfO₂ with an oxide layer of 50% Dy and 50% Ga", "family": "dipole layers between amorphous silica and largely crystalline hafnia", "design": {"dopant": "Ga", "codopant": "Dy", "share": 50}, "added_cations_1e14_per_cm2": {"Dy": 3.63, "Ga": 3.63}, "method": "Learned potentials made this structure. NEP89 quenched the two films, and PET-MAD relaxed them, and then, with every mass set to 25 u, melted the middle of the stack at 5000 K, held it at 3200 K for 4.5 ps, cooled it to 1400 K in 9 ps and then to 100 K, and relaxed it. r²SCAN in our DFT code at 500 eV (PAW, Γ point, dipole correction) then relaxed it for up to 12 steps, towards 0.12 eV/Å. Atoms tagged 0 stayed where the potentials put them, and those tagged 2 moved as one body. The undoped stacks' and crystalline oxides' values were calculated beforehand in our DFT code, with the same PAW files. A threshold shift is the vacuum step of a blank, which is the same stack with a layer of HfO₂, less this stack's. The learned potential is poor for open 4f shells, so it melted Y in place of Dy, and only the DFT relaxation tells the two apart. There Dy is trivalent, with its 4f electrons held in the core, so their levels are left out of the gap.", "check_against_measurements": "This method missed its check: for six elements, differences between mean shifts were 0.32 V off, where 0.25 was allowed and predicting no change gives 0.44. That supports a large change's direction, and not its size. The other quantities are unchecked. Measured with Dy alone, in other stacks: about −0.25 V from a 1 nm cap, of which an unknown share reached the interface (Van Elshocht et al., Journal of Vacuum Science and Technology B 27, 209, 2009). No measured shift was compared for Ga.", "limits": "There is no silicon channel, gate metal or fixed charge, and the layer was put at the interface by hand. The potentials have no explicit long-range electrostatics. PET-MAD's energies favour large dipoles more than r²SCAN's do, so it probably exaggerates differences between layers. The slab's free faces can set its gap. The melt's height is fixed by an assumed volume for each oxide, which the added thickness mostly repeats.", "note": "This is one small glass. Its step scatters from glass to glass by 0.6 to 1.2 V, depending on the layer, so only the mean of many is a prediction. A state's shares are as our DFT code divides it among the atoms, and another division would give other shares.", "caution": "Some of these results are doubtful; see the notes after them.", "zero_of_the_shifts": "The blank only adds HfO₂ to HfO₂, which should shift nothing, yet its vacuum step lies 0.26 ± 0.05 V from that of the stack with no layer, for an unknown cause. So the zero of these shifts is unsure by about that much, and those from the blank were mostly more negative than the measured ones. This layer's mean shift is negative from the blank and positive from the stack with no layer, so the calculation doesn't show which way it moves a threshold.", "threshold_shift_of_all_cells_V": {"mean": -0.204, "standard_error": 0.069, "cells": 127, "mean_from_the_stack_with_no_layer": 0.061}, "r2SCAN": {"vacuum_step_hafnia_less_silica_eV": -1.925, "slab_gap_eV": 3.972, "highest_filled_state_shares": {"Si": 0.02, "O": 0.95, "Hf": 0.01, "Ga": 0.01, "Dy": 0.0}, "lowest_empty_state_shares": {"Si": 0.0, "O": 0.39, "Hf": 0.61, "Ga": 0.0, "Dy": 0.0}, "threshold_shift_V": 1.074, "largest_force_left_eV_per_angstrom": 0.118, "dopants": {"Dy": {"effective_coordination_number": 5.68, "oxygen_bond_angstrom": 2.283, "share_of_its_oxygens_on_Si": 0.42, "share_of_its_oxygens_on_Hf": 0.58}, "Ga": {"effective_coordination_number": 4.15, "oxygen_bond_angstrom": 1.868, "share_of_its_oxygens_on_Si": 0.35, "share_of_its_oxygens_on_Hf": 0.59}}, "Si_O_Si_bridges": 44, "oxygens_on_one_Si": 9, "O_O_bonds": 0}, "structure_from_the_learned_potentials": {"cell_angstrom": [10.5, 10.5, 29.0], "elements": "Si O Si O O O O O O Si O O O O Si Si O Si O Si O O O O Si O Si Si O O Si O O Si Si Si O O O Si O Si O O O Si Si Si Si O O O O O O O O O O O Si Si O O Si O O Si O O O O O O O Hf Hf O O Hf O O O Hf O O Hf O Hf O O Hf O Hf O O Hf Hf O O Hf O O Hf O O O O Hf Hf Hf O O O O O Hf O Hf O O O O O O O O Hf Hf O O O Hf Hf Hf O O O O O O Hf Hf O O O O O O Ga O O Ga Dy O O Ga O O Dy O Ga Dy Dy", "tags": "00010100001101010001111001111001111101100101001000011001000111011110001111212111112121212121211111221211212122221112212222211211122122121222122211111111111111111111", "positions_angstrom": [[9.522, 5.212, 6.47], [1.116, 10.161, 7.681], [8.882, 2.516, 6.464], [1.893, 9.905, 11.782], [2.77, 6.05, 5.638], [8.334, 3.032, 12.461], [8.828, 3.955, 5.687], [6.67, 3.954, 9.036], [2.35, 8.626, 5.756], [1.227, 9.735, 6.091], [1.15, 7.568, 12.79], [10.191, 5.752, 13.455], [7.623, 1.512, 6.197], [4.637, 8.362, 10.028], [9.323, 7.994, 6.41], [3.412, 4.431, 9.21], [2.025, 3.406, 5.376], [4.542, 7.228, 8.921], [2.175, 1.933, 7.426], [2.965, 0.418, 11.105], [8.788, 1.272, 10.55], [0.844, 1.909, 9.57], [2.674, 1.957, 11.526], [5.944, 7.46, 8.102], [6.15, 8.318, 6.722], [4.436, 10.451, 11.558], [9.868, 7.034, 12.353], [9.749, 8.218, 9.537], [2.862, 0.32, 9.489], [8.635, 5.38, 7.838], [1.447, 2.0, 5.969], [9.804, 0.127, 14.48], [6.215, 2.268, 11.13], [8.224, 0.455, 14.602], [9.278, 2.732, 11.157], [1.533, 2.81, 10.768], [1.71, 0.561, 5.248], [4.302, 3.118, 9.518], [7.623, 9.592, 15.31], [3.375, 7.465, 6.206], [9.518, 6.581, 5.628], [6.857, 2.274, 12.661], [7.717, 8.217, 6.302], [4.263, 5.766, 9.573], [3.365, 7.484, 7.832], [2.111, 4.739, 6.352], [2.317, 8.728, 12.822], [8.258, 4.146, 8.813], [6.875, 0.624, 7.363], [3.033, 4.495, 7.647], [9.944, 7.774, 7.916], [7.263, 0.819, 13.295], [0.261, 2.931, 11.762], [5.924, 9.937, 6.815], [8.842, 2.826, 8.062], [10.328, 9.786, 9.679], [4.935, 7.755, 5.751], [0.576, 4.932, 6.85], [10.242, 9.147, 5.722], [10.236, 7.206, 10.702], [8.787, 10.367, 9.688], [5.83, 2.646, 9.551], [5.98, 1.523, 8.355], [8.254, 8.821, 10.047], [4.825, 8.857, 11.548], [9.022, 4.031, 10.221], [8.29, 1.751, 15.571], [1.67, 0.915, 8.579], [10.326, 1.927, 6.092], [8.086, 10.448, 8.208], [2.109, 4.206, 10.176], [3.693, 8.002, 12.338], [8.466, 7.264, 16.661], [6.689, 9.054, 18.161], [1.361, 4.645, 23.747], [1.246, 10.172, 18.432], [8.366, 6.09, 22.217], [1.336, 1.016, 20.133], [2.821, 8.764, 17.894], [10.278, 7.522, 19.546], [2.261, 2.135, 14.886], [1.413, 8.769, 19.965], [6.609, 2.255, 21.741], [10.129, 2.389, 19.547], [1.354, 2.202, 23.684], [8.304, 6.728, 19.81], [3.109, 3.498, 23.324], [3.046, 5.89, 18.172], [6.611, 3.505, 23.328], [4.61, 3.49, 19.575], [4.864, 9.896, 23.744], [3.061, 2.179, 19.657], [10.108, 7.497, 21.726], [3.013, 7.523, 19.567], [1.543, 3.491, 19.36], [1.376, 6.253, 20.107], [4.794, 10.092, 18.1], [6.661, 8.064, 16.205], [6.614, 10.224, 21.93], [8.366, 9.902, 23.742], [6.468, 2.223, 19.519], [3.114, 4.969, 21.932], [4.592, 3.992, 16.554], [6.424, 7.662, 19.567], [10.11, 10.224, 21.92], [4.902, 0.984, 20.105], [3.108, 2.248, 21.736], [10.375, 6.148, 18.051], [4.864, 0.839, 22.222], [10.114, 8.751, 23.31], [1.361, 0.836, 22.209], [10.102, 2.251, 21.73], [6.008, 1.297, 17.769], [4.904, 6.283, 20.048], [8.066, 4.547, 16.006], [8.362, 2.209, 23.693], [4.864, 6.087, 22.22], [1.288, 4.02, 16.644], [3.115, 8.75, 23.314], [6.624, 7.503, 21.735], [3.117, 7.496, 21.731], [3.116, 10.22, 21.923], [4.858, 4.648, 23.752], [8.297, 1.437, 20.013], [10.088, 8.968, 18.185], [1.363, 7.454, 23.679], [4.682, 8.796, 19.693], [2.851, 3.822, 15.487], [8.389, 5.44, 17.756], [8.373, 7.459, 23.692], [6.613, 4.975, 21.938], [6.777, 3.909, 18.31], [8.362, 0.843, 22.215], [1.363, 6.082, 22.213], [4.886, 4.993, 18.307], [4.856, 2.205, 23.697], [0.028, 1.326, 17.929], [4.869, 7.455, 23.69], [8.363, 4.653, 23.748], [10.112, 4.969, 21.928], [9.321, 3.96, 18.809], [6.619, 8.752, 23.32], [10.109, 3.499, 23.32], [1.364, 9.896, 23.734], [3.102, 0.864, 18.142], [6.772, 6.907, 14.496], [6.287, 6.466, 17.816], [6.288, 3.255, 13.827], [2.667, 5.148, 14.103], [1.319, 4.989, 18.263], [9.246, 8.27, 13.3], [6.279, 8.785, 12.136], [1.33, 6.293, 14.203], [9.987, 8.676, 15.782], [2.644, 9.356, 14.241], [1.33, 7.413, 15.663], [7.443, 7.825, 13.008], [4.744, 9.014, 16.331], [8.249, 6.367, 12.124], [6.575, 2.891, 16.2], [1.215, 10.087, 16.369], [2.676, 8.813, 15.962], [0.4, 1.597, 15.76], [8.002, 4.99, 13.847]]}, "structure_after_r2SCAN": {"cell_angstrom": [10.5, 10.5, 29.0], "elements": "Si O Si O O O O O O Si O O O O Si Si O Si O Si O O O O Si O Si Si O O Si O O Si Si Si O O O Si O Si O O O Si Si Si Si O O O O O O O O O O O Si Si O O Si O O Si O O O O O O O Hf Hf O O Hf O O O Hf O O Hf O Hf O O Hf O Hf O O Hf Hf O O Hf O O Hf O O O O Hf Hf Hf O O O O O Hf O Hf O O O O O O O O Hf Hf O O O Hf Hf Hf O O O O O O Hf Hf O O O O O O Ga O O Ga Dy O O Ga O O Dy O Ga Dy Dy", "tags": "00010100001101010001111001111001111101100101001000011001000111011110001111212111112121212121211111221211212122221112212222211211122122121222122211111111111111111111", "positions_angstrom": [[9.522, 5.212, 6.47], [1.116, 10.161, 7.681], [8.882, 2.516, 6.464], [1.737, 9.812, 11.652], [2.77, 6.05, 5.638], [8.204, 2.877, 12.44], [8.828, 3.955, 5.687], [6.67, 3.954, 9.036], [2.35, 8.626, 5.756], [1.227, 9.735, 6.091], [0.941, 7.398, 12.61], [9.953, 5.513, 13.236], [7.623, 1.512, 6.197], [4.594, 8.398, 9.99], [9.323, 7.994, 6.41], [3.367, 4.442, 9.22], [2.025, 3.406, 5.376], [4.542, 7.228, 8.921], [2.175, 1.933, 7.426], [2.845, 0.372, 11.118], [8.735, 1.211, 10.545], [0.8, 1.878, 9.558], [2.572, 1.912, 11.546], [5.944, 7.46, 8.102], [6.15, 8.318, 6.722], [4.278, 10.391, 11.653], [9.616, 6.806, 12.193], [9.657, 8.164, 9.511], [2.859, 0.338, 9.496], [8.635, 5.38, 7.838], [1.447, 2.0, 5.969], [9.456, -0.142, 14.276], [6.127, 2.175, 11.022], [7.892, 0.2, 14.45], [9.202, 2.668, 11.155], [1.462, 2.785, 10.767], [1.71, 0.561, 5.248], [4.265, 3.135, 9.49], [7.26, 9.319, 15.077], [3.375, 7.465, 6.206], [9.518, 6.581, 5.628], [6.701, 2.129, 12.541], [7.717, 8.217, 6.302], [4.225, 5.778, 9.592], [3.365, 7.484, 7.832], [2.111, 4.739, 6.352], [2.089, 8.577, 12.654], [8.258, 4.146, 8.813], [6.875, 0.624, 7.363], [3.033, 4.495, 7.647], [9.944, 7.774, 7.916], [7.002, 0.656, 13.141], [0.181, 2.873, 11.762], [5.924, 9.937, 6.815], [8.842, 2.826, 8.062], [10.279, 9.707, 9.689], [4.935, 7.755, 5.751], [0.576, 4.932, 6.85], [10.242, 9.147, 5.722], [10.044, 7.031, 10.586], [8.755, 10.321, 9.685], [5.785, 2.66, 9.491], [5.98, 1.523, 8.355], [8.174, 8.79, 10.029], [4.665, 8.808, 11.54], [8.981, 3.988, 10.243], [7.948, 1.446, 15.471], [1.67, 0.915, 8.579], [10.326, 1.927, 6.092], [8.086, 10.448, 8.208], [2.054, 4.178, 10.172], [3.504, 7.89, 12.211], [8.044, 6.996, 16.437], [6.261, 8.789, 17.944], [0.87, 4.35, 23.459], [0.791, 9.869, 18.19], [7.876, 5.795, 21.929], [0.868, 0.722, 19.857], [2.396, 8.478, 17.669], [9.816, 7.222, 19.27], [1.92, 1.814, 14.619], [0.949, 8.456, 19.71], [6.119, 1.959, 21.453], [9.654, 2.084, 19.257], [0.864, 1.906, 23.396], [7.836, 6.415, 19.532], [2.619, 3.202, 23.035], [2.587, 5.581, 17.893], [6.12, 3.209, 23.04], [4.134, 3.192, 19.271], [4.374, 9.6, 23.456], [2.582, 1.9, 19.371], [9.617, 7.202, 21.438], [2.551, 7.212, 19.295], [1.072, 3.195, 19.061], [0.901, 5.945, 19.821], [4.362, 9.828, 17.887], [6.254, 7.812, 15.977], [6.124, 9.929, 21.642], [7.876, 9.607, 23.454], [5.997, 1.947, 19.237], [2.624, 4.673, 21.644], [4.19, 3.687, 16.284], [5.95, 7.37, 19.298], [9.62, 9.928, 21.632], [4.433, 0.688, 19.817], [2.618, 1.952, 21.448], [9.938, 5.854, 17.757], [4.374, 0.543, 21.934], [9.623, 8.456, 23.022], [0.871, 0.54, 21.921], [9.612, 1.956, 21.442], [5.572, 1.027, 17.504], [4.43, 5.979, 19.766], [7.677, 4.276, 15.789], [7.872, 1.914, 23.405], [4.374, 5.791, 21.932], [0.908, 3.717, 16.328], [2.625, 8.454, 23.026], [6.134, 7.207, 21.447], [2.627, 7.2, 21.443], [2.625, 9.925, 21.635], [4.368, 4.352, 23.464], [7.817, 1.148, 19.733], [9.646, 8.672, 17.921], [0.873, 7.159, 23.391], [4.224, 8.494, 19.447], [2.484, 3.511, 15.188], [7.939, 5.172, 17.526], [7.883, 7.163, 23.404], [6.122, 4.679, 21.65], [6.331, 3.654, 18.069], [7.871, 0.547, 21.927], [0.872, 5.786, 21.925], [4.434, 4.703, 18.016], [4.366, 1.909, 23.409], [-0.418, 1.017, 17.667], [4.378, 7.16, 23.402], [7.873, 4.357, 23.46], [9.622, 4.673, 21.64], [8.876, 3.658, 18.514], [6.128, 8.457, 23.032], [9.619, 3.203, 23.031], [0.874, 9.6, 23.446], [2.65, 0.585, 17.871], [6.417, 6.655, 14.274], [5.816, 6.204, 17.533], [6.061, 3.109, 13.661], [2.378, 4.857, 13.807], [0.866, 4.681, 17.948], [9.018, 7.987, 13.226], [6.106, 8.74, 12.155], [1.1, 6.062, 13.957], [9.627, 8.37, 15.547], [2.358, 9.19, 14.086], [1.015, 7.129, 15.445], [7.21, 7.62, 12.877], [4.343, 8.745, 16.117], [7.99, 6.205, 11.928], [6.209, 2.624, 15.959], [0.813, 9.792, 16.139], [2.31, 8.547, 15.754], [0.061, 1.307, 15.528], [7.702, 4.825, 13.689]]}, "notes_on_the_results": {"known_limit": "Where our DFT code holds a lanthanide's 4f shell in the core, it uses pslibrary's PAW files with an added f projector. That projector was set by agreement with VASP, so a repeat in VASP isn't wholly independent. "}, "run_times": ["melt and quench of 2 cells with the learned potential PET-MAD, 64 runs (164 atoms): 2,379 to 7,115 s each on 4 vCPUs (AMD EPYC, Intel Xeon).", "r²SCAN relaxation in our DFT code, 128 runs (164 atoms): 133 to 1,207 s each on 16 vCPUs (AMD EPYC, Intel Xeon).", "HSE06 single point in our DFT code, 4 runs (164 atoms): 446 to 975 s each on 16 vCPUs (AMD EPYC, Intel Xeon)."]}